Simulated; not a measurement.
{"formula": "Ag2AlBS4", "space_group": "I-4", "property": "point defect", "of": {"defect": "Al vacancy"}, "method": {"name": "HSE06 supercell at one k-point, with the atoms held where r²SCAN left them after a search in PBEsol, and corrected for its size", "program": "VASP 6.6.1, with our DFT code for the band gap and the permittivities, and pydefect 0.10.1 for the correction"}, "notes": ["Charges from +3 to −3 were calculated, in a supercell of 48 atoms whose images lie 10.0 Å apart. There, at one mean-value k-point, away from Γ, VASP relaxed 43 defect structures with PBEsol, and then, with r²SCAN, the best at each charge that the defect held. A relaxation stops, often at its first step in the second functional, once it is predicted to gain under 4 meV more in the first or 8 meV in the second, and that gain is counted. One that runs out of steps may have up to 50 meV left. The size correction (after Kumagai and Oba) uses a static permittivity of 8.0 to 8.7 by axis.", "Only the nearest neighbours are listed, so longer bonds may be left out.", "The remaining notes are on the crystal's structure and ground state.", "r²SCAN puts Cu's and Ag's filled d levels too high, so such a compound's gap is typically 0.6 to 1.1 eV too narrow, and can close."], "caution": "Some of these results are doubtful; see the notes after them.", "values": {"host_band_gap_eV": 3.23, "stable_charges": null, "transition_levels": [{"charges": "+2/+1", "above_valence_band_eV": null, "below_conduction_band_eV": null}, {"charges": "+1/-1", "above_valence_band_eV": 1.09, "below_conduction_band_eV": 2.14}, {"charges": "-1/-2", "above_valence_band_eV": null, "below_conduction_band_eV": null}, {"charges": "-2/-3", "above_valence_band_eV": 1.54, "below_conduction_band_eV": 1.69}]}, "structure": {"cell": {"a": 5.59, "c": 9.546}, "sites": [["Ag", "2a", 0, 0, 0], ["Ag", "2c", 0, 0.5, 0.25], ["Al", "2b", 0, 0, 0.5], ["B", "2d", 0, 0.5, 0.75], ["S", "8g", 0.1821, 0.2784, 0.6353]], "relaxed_in": "r²SCAN", "starting_structure": "a calculated one from the Alexandria database"}, "ground_state": {"method": "r²SCAN", "program": "our DFT code", "energy_above_hull_meV_per_atom": 28, "magnetic_order": "none"}, "notes_on_the_results": {"notes": ["VASP then ran HSE06 on eight of the defect's structures and on the perfect cell, with the atoms held. Those are the states that were stable in r²SCAN or might become so, and the hybrid hasn't tested any other charge. The valence-band top is the perfect cell's highest level, moved by r²SCAN's step from its k-point to the true top, and the gap of 3.2 eV is HSE06's by our DFT code.", "A carrier is widely spread in the hybrid. In so small a cell its exchange with itself and the size correction then make its level too deep, so that isn't settled.", "A hybrid can put a charge's structures and spins in another order than r²SCAN does, and tends to favour bonds between anions. So any other one that r²SCAN had relaxed was to be repeated too, if by r²SCAN's differences of energy it would come within 0.2 eV of being stable in HSE06, or within 0.8 eV where it has more such bonds than r²SCAN's choice. That added one run, at a charge of +3. For the charge of +3, a state with one more such bond lies 0.10 eV below the first one that HSE06 ran, and takes its place. r²SCAN had put it 0.08 eV above its own choice.", "As the Fermi level rises through the gap, the defect's charge seems to go from +2 to +1, then −1, then −2, then −3. (+2/+1) isn't settled, and came out 0.01 eV above the valence-band top and 3.22 eV below the conduction-band bottom. (+1/−1) lies 1.09 eV above the valence-band top and 2.14 eV below the conduction-band bottom. It takes more than one electron at once, but there the charge 0 lies 0.08 eV higher, so near that a negative U isn't shown. (−2/−3) lies 1.54 eV above the valence-band top and 1.69 eV below the conduction-band bottom.", "At a charge of −3, its 4 nearest S (at first 2.26 Å away) move about 0.05 Å inwards. At a charge of −2, with one unpaired electron and 51% of the atoms' spin on three S and one Ag, its 4 nearest S (at first 2.26 Å away) move about 0.05 Å inwards. At a charge of −1, one S atom nearby moves 1.4 Å towards the site, and then has 1 S at 2.09 Å and 2 Ag at 2.46 to 2.49 Å. At a charge of +1, one S atom nearby moves 2.0 Å, into the empty site, and then has 2 S at 2.08 to 2.15 Å. At a charge of +2, with one unpaired electron and 55% of the atoms' spin on one S and one Ag, one S atom nearby moves 2.0 Å, into the empty site, and then has 2 S at 2.08 to 2.14 Å.", "At a charge of +2 a carrier has a wide orbital, which in so small a cell gains up to 0.15 eV too much by exchange with itself, so it may be bound that much less.", "At a charge of −1 or above, the vacancy's holes can bond the anions around it in many ways. So further starting structures brought those anions together, or moved one towards the empty site. The most promising new structures, if any, were also relaxed in r²SCAN, and count where it finds them clearly lower. A still lower one isn't ruled out. That near the valence-band top, and at so high a charge, (+2/+1) may not lie in the gap at all, given the error of the correction for the cell's size.", "The charge −2 is stable by only 0.02 eV, which is within this method's error, so it may not be stable at all. HSE06 often makes so wide a gap too narrow, by a few tenths of an eV or, in the widest, by over 2 eV, so levels may lie further from one edge or both than is given, and one just inside the true gap may be missed.", "Separate calculations, on this crystal or similar ones, suggest that, at a charge of −2, the vacancy may have a lower structure than this search found, in which an atom of another element has left its own site for the empty one. So the values that this is estimated to change most aren't given, and others may be off by some tenths of an eV. The other values and notes are for the structures that were found, which may persist behind a barrier that wasn't calculated."], "on_the_method": {"known_error": "This sort of defect wasn't checked systematically, but donors' levels deeper than 0.1 eV were 0.3 eV from measured ones on average, and anion vacancies' 0.5 eV."}}, "run_times": {"this_property": ["Our DFT code, r²SCAN single point (8 atoms, 4×4×4 k-mesh): 12 s on 4 vCPUs (AMD EPYC 7R43).", "Our DFT code, HSE06 single point with band energies (8 atoms, 4×4×4 k-mesh, bands at 1 k-point): 19 s on 16 vCPUs (Intel Xeon).", "Our DFT code, r²SCAN single point with band energies (8 atoms, 128 k-points, bands at 4 k-points): 8 s on 4 vCPUs (Intel Xeon Platinum 8488C).", "Our DFT code, r²SCAN DFPT Γ-point phonons, permittivity and Born charges with their ground state (8 atoms, 5×5×5 k-mesh, further k-points of its own for the field's response): 19 s on 16 vCPUs (AMD EPYC).", "pydefect, finite-size charge corrections, 61 runs: 2 to 4 s each on 4 vCPUs, summing to 2.7 min.", "Its runs, timed or not, include those on the perfect crystal, and the semilocal search for the defect's structures."]}}